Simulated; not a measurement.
{"formula": "C11H13BrO3", "space_group": "C2", "property": "orbital make-up of the electronic states", "method": {"name": "r²SCAN+rVV10, with Löwdin's projections of the states", "program": "our DFT code", "known_error": "In our tests on 61 crystals, our DFT code and VASP agreed within 0.05 eV on a centre and 1 point on a share nine times in ten, but another choice of orbitals often changes a share by 10 to 60% of itself, and typically moves a centre by 0.1 eV, or by 0.3 for an early metal's d and 0.7 for a metal's p."}, "notes": ["Our DFT code projects the states on free atoms' orbitals, made orthogonal by Löwdin's method, and our own script averages over energy, so counts and shares are approximate.", "A shell's centre is the mean energy of the middle 80% of its filled states, over all its element's atoms, and its marks are the means around their 10% and 90% points. Its count includes its share of the bonds, so a formally empty shell has one too.", "What a shell has below the lowest energy that is counted, as in the 2s bands of N, O and F, is left out, so its count can be short.", "Energies are from the valence-band top, and states are counted down to −12 eV. A shell may have gaps between its marks, so its centre is a mean and needn't be a level. Weight in a distant band can pull a mark far out, and the centre too.", "The shares of the highest filled and the lowest empty state are means over any states that are degenerate with them. Those within 0.3 eV can differ, since a flatter band nearby can outweigh that state.", "The rest of the states lies in shells that aren't named, such as most elements' outer s, or in no orbital, as between the atoms.", "These states are calculated without spin–orbit coupling, which would split Br 4p.", "The remaining notes are on the crystal's structure and ground state.", "In a crystal of molecules, the gap in r²SCAN+rVV10 was typically 35 to 45% narrower than by G₀W₀ in our tests."], "values": {"filled_shells": {"C 2p": {"electrons_per_atom": 2.8, "centre_eV": -4.61, "lower_mark_eV": -8.9, "upper_mark_eV": -1.1}, "H 1s": {"electrons_per_atom": 0.7, "centre_eV": -5.18, "lower_mark_eV": -9.9, "upper_mark_eV": -2.4}, "O 2p": {"electrons_per_atom": 4.5, "centre_eV": -3.72, "lower_mark_eV": -7.8, "upper_mark_eV": -0.9}, "Br 4p": {"electrons_per_atom": 5.0, "centre_eV": -2.05, "lower_mark_eV": -5.2, "upper_mark_eV": -0.5}}, "shares_within_0.3_eV_of_the_valence_band_top_percent": {"C 2p": 61, "Br 4p": 25, "O 2p": 11, "H 1s": 2, "the rest": 1}, "shares_within_0.3_eV_of_the_conduction_band_bottom_percent": {"C 2p": 82, "O 2p": 6, "H 1s": 2, "Br 4p": 2, "the rest": 8}, "shares_of_the_highest_filled_state_percent": {"C 2p": 62, "Br 4p": 23, "O 2p": 12, "H 1s": 2, "the rest": 1}, "shares_of_the_lowest_empty_state_percent": {"C 2p": 85, "H 1s": 3, "O 2p": 2, "Br 4p": 1, "the rest": 10}}, "structure": {"cell": {"a": 18.807, "b": 5.627, "c": 12.16, "beta": 122.1}, "sites": [["C", "4c", 0.064, 0.0006, 0.4136], ["C", "4c", 0.0796, 0.3658, 0.17], ["C", "4c", 0.0928, 0.7435, 0.4287], ["C", "4c", 0.1032, 0.67, 0.3189], ["C", "4c", 0.1227, 0.612, 0.811], ["C", "4c", 0.1341, 0.5723, 0.7087], ["C", "4c", 0.1479, 0.8282, 0.8757], ["C", "4c", 0.1711, 0.7442, 0.6722], ["C", "4c", 0.1784, 0.7031, 0.5558], ["C", "4c", 0.1867, 0, 0.8438], ["C", "4c", 0.1983, 0.9563, 0.7417], ["H", "4c", 0.0039, 0.0266, 0.3227], ["H", "4c", 0.0381, 0.213, 0.1304], ["H", "4c", 0.0475, 0.6229, 0.4296], ["H", "4c", 0.0665, 0.4951, 0.095], ["H", "4c", 0.0565, 0.0498, 0.4936], ["H", "4c", 0.0932, 0.4789, 0.8381], ["H", "4c", 0.11, 0.1206, 0.4153], ["H", "4c", 0.1143, 0.4049, 0.6566], ["H", "4c", 0.1449, 0.3094, 0.2177], ["H", "4c", 0.2073, 0.1657, 0.8969], ["H", "4c", 0.2234, 0.8303, 0.5577], ["H", "4c", 0.2285, 0.0905, 0.716], ["H", "4c", 0.2599, 0.4373, 0.6167], ["O", "4c", 0.0644, 0.4669, 0.2645], ["O", "4c", 0.1436, 0.78, 0.2836], ["O", "4c", 0.2016, 0.4665, 0.5487], ["Br", "4c", 0.1281, 0.8903, 0.0112]], "relaxed_in": "r²SCAN+rVV10", "starting_structure": "a measured one from the Crystallography Open Database"}, "ground_state": {"method": "r²SCAN+rVV10", "program": "our DFT code", "energy_above_hull_meV_per_atom": 188, "magnetic_order": "none"}, "notes_on_the_results": {"notes": ["The remaining notes are on the crystal's structure and ground state.", "Its volume ends 8% smaller than in the measured structure from which it began. The calculation leaves out thermal and zero-point expansion."]}, "run_times": {"this_property": ["Our DFT code, r²SCAN+rVV10 single point with density of states (56 atoms, 5×5×5 k-mesh, 11×11×11 k-mesh for the density of states): 9.9 min on 16 vCPUs (AMD EPYC)."]}}